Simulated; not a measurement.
{"formula": "YAu2In2", "space_group": "Pmmn", "property": "orbital make-up of the electronic states", "method": {"name": "r²SCAN, with Löwdin's projections of the states", "program": "our DFT code", "known_error": "In our tests on 61 crystals, our DFT code and VASP agreed within 0.05 eV on a centre and 1 point on a share nine times in ten, but another choice of orbitals often changes a share by 10 to 60% of itself, and typically moves a centre by 0.1 eV, or by 0.3 for an early metal's d and 0.7 for a metal's p."}, "notes": ["Our DFT code projects the states on free atoms' orbitals, made orthogonal by Löwdin's method, and our own script averages over energy, so counts and shares are approximate.", "A shell's centre is the mean energy of the middle 80% of its filled states, over all its element's atoms, and its marks are the means around their 10% and 90% points. Its count includes its share of the bonds, so a formally empty shell has one too.", "Energies are from the Fermi level, and states are counted down to −12 eV, or −17 for Y 4d, In 5s and In 5p. A shell may have gaps between its marks, so its centre is a mean and needn't be a level. Weight in a distant band can pull a mark far out, and the centre too.", "Densities of states are of both spins, and are converged to about 5%, except beside narrow peaks and in dips. Those at the Fermi level are averaged over about 0.1 eV, so beside a steep edge they take in its tail.", "The rest of the states lies in shells that aren't named, such as most elements' outer s, or in no orbital, as between the atoms. Most metals' empty p shells aren't projected on, so their neighbours' counts and shares take in part of that weight.", "The d shell of Y is wide enough to take in part of the neighbours' states, so its weight in the filled states and at the Fermi level can be too high.", "These states are calculated without spin–orbit coupling, which would split Au 5d and In 5p."], "values": {"filled_shells": {"Y 4d": {"electrons_per_atom": 2.1, "centre_eV": -2.93, "lower_mark_eV": -6.5, "upper_mark_eV": -0.5}, "Au 5d": {"electrons_per_atom": 9.6, "centre_eV": -5.21, "lower_mark_eV": -6.0, "upper_mark_eV": -4.2}, "In 5s": {"electrons_per_atom": 1.2, "centre_eV": -5.8, "lower_mark_eV": -8.5, "upper_mark_eV": -1.8}, "In 5p": {"electrons_per_atom": 2.2, "centre_eV": -3.17, "lower_mark_eV": -6.9, "upper_mark_eV": -0.7}}, "states_at_the_fermi_level_per_eV_per_atom": 0.24, "mean_states_per_eV_per_atom_in_ranges_from_the_fermi_level": {"−1.5 to 0 eV": 0.42, "−0.3 to 0 eV": 0.23, "0 to 0.3 eV": 0.28, "0 to 1.5 eV": 0.4}, "shares_at_the_fermi_level_percent": {"Y 4d": 34, "In 5p": 34, "In 5s": 10, "Au 5d": 8, "the rest": 14}, "states_at_the_fermi_level_per_eV_per_atom_of_its_element": {"Y 4d": 0.41, "Au 5d": 0.049, "In 5s": 0.061, "In 5p": 0.21}}, "structure": {"origin_choice": 2, "cell": {"a": 4.871, "b": 4.878, "c": 9.807}, "sites": [["Y", "2a", 0.25, 0.25, 0.1781], ["Au", "2b", 0.25, 0.75, 0.0166], ["Au", "2b", 0.25, 0.75, 0.653], ["In", "2a", 0.25, 0.25, 0.5117], ["In", "2a", 0.25, 0.25, 0.8301]], "relaxed_in": "r²SCAN", "starting_structure": "a calculated one from the Alexandria database"}, "ground_state": {"method": "r²SCAN", "program": "our DFT code", "energy_above_hull_meV_per_atom": 34, "magnetic_order": "none"}, "notes_on_the_results": {"notes": ["Within 1.5 eV of the Fermi level the density of states, per eV and atom and averaged over about 0.1 eV, is highest (0.60) at −0.85 eV. It stays above half of that from −2.18 to −0.33 eV, which reaches beyond those 1.5 eV. Within 1.5 eV of the Fermi level it is lowest (0.20) at the upper end of that range."]}, "run_times": {"this_property": ["Our DFT code, r²SCAN single point with density of states (10 atoms, 196 k-points, 1,372-point k-mesh for the density of states): 32 s on 16 vCPUs (AMD EPYC)."]}}